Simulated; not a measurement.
{"film": "amorphous Ga–Zn oxide (Ga:Zn = 5:1)", "defect": "one added H", "method": "Plane-wave PAW DFT in VASP 6.6.1, with the potentials In_d, Ga_d_GW, Zn, O and H, at 450 eV, in a periodic amorphous cell of about 72 metal atoms, made self-consistent at the one k-point (¼, ¼, ¼). Each run begins with a rough one in PBEsol, which in a charged cell gives a BRMIX warning, as it starts from neutral atoms. Every run is a single point at a structure that r²SCAN relaxed in our DFT code, in a cell that a learned potential had quenched. A defect's structure is a minimum from a search about one site. It needn't be the lowest there, nor its charge the stable one. The cell has one defect for about 100 O, and a uniform background cancels any charge. Its O are matched to the perfect film's by the least movement, which also names any vacant site, and a distance from the defect is from the nearest of that site and its H. r²SCAN and LAK are meta-GGAs, and HSE06 is a screened hybrid. A shift is a core electron's binding energy, as XPS sees it, less its element's mean in the perfect cell. An initial-state shift has no hole, and is that of the depth of r²SCAN's 1s level, for the metals too. A shift with the hole comes from the cost in total energy of taking an electron from one atom's O 1s, In 3d, Ga 2p or Zn 2p shell and out of the cell, while the valence electrons relax, without spin, and the atoms and the other core electrons are held. That cost less the 1s level's depth is set against its mean over eight O, or two atoms of that metal, drawn at random from the perfect cell, and the difference is added to the initial-state shift. A defect's cell is aligned with the perfect one on the levels of the half of the atoms that lie furthest from the defect. The atoms described are any hydroxyl's O, the nearest metal to any H on metal and, where electrons are trapped, the nearby metal or pair of metals whose spheres gain most s electrons in r²SCAN. Beside an H, those must also match the metals that hold the electrons in our DFT code. If that leaves no O or no metal, the most changed one is added, which is that within 4 Å whose 1s level the defect moves most, up or down. In, Ga and Zn count as bonded to O within 2.65, 2.35 and 2.5 Å, and to H within 2.45, 2.2 and 2.25, and H to O within 1.3.", "film's_making": "The film is modelled by 8 cubic, periodic and stoichiometric cells of 174 atoms, with no surface and no hydrogen of their own. A learned potential cooled each from a melt, at 10 K/ps from 1,900 to 700 K, at no pressure. r²SCAN relaxed the cells to zero pressure, though a cube keeps a shear stress of about 1 GPa, and aged them: it put a vacancy (neutral, and +2) or a proton at each O, or a hydride beside each metal atom, relaxed, undid that and relaxed again, and kept any form that was over 0.04 eV lower with no O–O or metal–metal bond. A wider search can still find lower ones. A sputtered or ALD film isn't made so, and its structure may differ.", "known_errors": "An initial-state shift can have the wrong sign beside a defect: in our first 450 or so defects, r²SCAN's hole added 0.4 to 1.0 eV at a hydroxyl, and took 0.3 to 1.0 eV from a metal with trapped electrons, 0.2 ± 0.1 from a hydride's metal and 0.1 ± 0.2 from an O beside a vacancy. Beside a charged defect that was alone, with no free carriers, the shifts would be roughly 0.2 eV higher for each positive charge and lower for each negative one, which can be 100% of them, and that isn't added. The few drawn atoms leave the zero of the shifts with a hole unsure by about 0.04 eV, or 8% of a shift of 0.5 eV. In five defects' cells, a cutoff of 600 eV or four k-points moved r²SCAN's shifts by at most 0.01 eV, or 2% of their mean size. Between gases, such shifts were within about 5% of those of PySCF with all electrons, though each metal had only two or three gases. No larger cell was tried, and no second code has repeated a film.", "lab_check": "Against hydroxyls' measured O 1s shifts in eight crystalline hydroxides and oxyhydroxides, r²SCAN's were 14% (0.16 eV) off on average, mostly too small, which passes our bar of 25%. LAK's and HSE06's were 12% off. In amorphous InGaZnO₄, ZnGa₂O₄ and ZnAl₂O₄, seven separations of O 1s from a metal's line, less the same in that metal's own oxide, were 92% (0.23 eV) off in r²SCAN, which misses that bar, though the sources themselves scatter by 0.1 to 0.3 eV. The shifts of metal–metal bonds in GaSe and InSe had the right sign and were 33% too small, but are too few for a test. No shift at a vacancy or a hydride was checked.", "series": "XPS shifts: added H atoms in amorphous Ga–Zn oxide (Ga:Zn = 5:1)", "cell": {"name": "cell 6, site 142", "atoms_with_no_defect": "Ga60 Zn12 O102", "side_Å": 12.78, "film's_density_g/cm³": 5.2}, "charge": "+1", "hydrogen_is": "a hydroxyl", "atoms_within_4_Å_of_the_defect_or_described_below,_by_their_numbers_in_this_cell,_xyz_in_Å": "H 174: 0.00 0.00 0.00; O 155: 0.03 -0.50 -0.84; O 82: 0.03 0.33 1.86; O 142: -2.27 0.70 0.17; Ga 23: 1.87 -1.35 -0.79; Ga 15: -1.97 -0.24 -1.43; Ga 4: -1.72 -0.23 1.73; Ga 9: 1.27 1.66 1.96; O 123: -1.56 -2.00 1.46; Zn 68: 0.25 -2.59 1.63; Zn 63: 0.63 0.16 -3.02; O 149: 1.92 -2.40 0.68; O 170: 1.88 1.43 -2.10; O 102: 2.40 2.05 0.53; Ga 29: 1.52 2.84 -0.94; O 114: -1.27 0.95 -2.99; O 75: 1.72 -1.51 -2.58; O 101: -2.88 -1.86 -0.93; O 110: 3.58 -0.56 -0.60; O 97: 0.12 3.74 -0.11; Ga 13: -3.22 2.28 -0.02", "atoms": [{"line": "O 1s of atom 155", "is": "a hydroxyl's O", "neighbours_(and_how_many_O_each_metal_has)": "Ga at 2.03 Å (4 O), Ga at 2.10 Å (5 O), Zn at 2.36 Å (5 O); H at 0.981 Å", "from_the_defect_Å": 0.98, "in_the_perfect_film": "Ga at 1.82 Å (4 O), Ga at 1.96 Å (4 O), Zn at 2.07 Å (6 O)", "moved_from_there_Å": 0.27, "initial-state_shift_in_r²SCAN_eV": 0.94, "of_which_the_change_from_the_perfect_film_eV": 1.34, "shift_with_the_hole_eV": {"r²SCAN": 1.33, "LAK": 1.46, "HSE06": 1.37}}, {"line": "Zn 2p of atom 63", "is": "the most changed metal within 4 Å", "neighbours": "O at 1.99, 2.01, 2.04, 2.06 and 2.36 Å; nearest metal Ga at 2.97 Å", "from_the_defect_Å": 3.09, "in_the_perfect_film": "O at 2.05, 2.06, 2.07, 2.07, 2.09 and 2.42 Å; nearest metal Ga at 2.86 Å", "moved_from_there_Å": 0.12, "initial-state_shift_in_r²SCAN_eV": 0.12, "of_which_the_change_from_the_perfect_film_eV": 0.57, "shift_with_the_hole_eV": {"r²SCAN": 0.21, "LAK": 0.23, "HSE06": 0.23}}], "other_atoms_within_4_Å": {"columns": "the atom (and its neighbours), its distance from the defect in Å, its initial-state shift in r²SCAN, and the change in that from the perfect film, in eV", "rows": ["O 82 (Ga2Zn) 1.89 -0.12 0.18", "O 142 (Ga3) 2.38 0.50 0.20", "Ga 23 (4 O) 2.44 0.23 0.27", "Ga 15 (5 O, was 4 O) 2.45 0.67 0.46", "Ga 4 (4 O) 2.45 -0.11 0.17", "Ga 9 (4 O) 2.87 0.22 0.08", "O 123 (Ga2Zn) 2.92 -0.59 -0.05", "Zn 68 (4 O) 3.07 -0.42 0.07", "O 149 (GaZn2) 3.15 -0.08 0.15", "O 170 (Ga2Zn) 3.16 0.16 0.19", "O 102 (Ga3) 3.20 1.16 0.07", "Ga 29 (4 O) 3.36 0.57 0.09", "O 114 (Ga3Zn, was Ga2Zn2) 3.39 0.45 0.91", "O 75 (Ga2Zn) 3.45 -0.13 0.49", "O 101 (Ga3) 3.55 -0.24 -0.03", "O 110 (Ga2Zn) 3.67 0.14 0.20", "O 97 (Ga3) 3.74 0.55 0.09", "Ga 13 (4 O) 3.95 0.54 0.18"]}, "initial-state_shifts_in_r²SCAN_of_the_cell's_101_O_other_than_a_hydroxyl's": {"mean_change_from_the_perfect_film_of_the_11_within_4_Å_eV": 0.22, "greatest_eV": {"here": 1.32, "at_the_same_sites_in_the_perfect_film": 1.24}, "number_over_+0.8_eV": {"here": 3, "at_the_same_sites_in_the_perfect_film": 4}}, "rough_addition_to_the_shifts_beside_the_defect_if_it_were_alone,_with_no_background_or_free_carriers,_as_a_point_charge_in_the_film's_calculated_static_permittivity_eV": 0.24, "mean_seconds_for_one_hole_on_16_vCPUs,_with_the_last_two_starting_from_r²SCAN's_orbitals": {"the start in PBEsol": 243, "r²SCAN": 297, "LAK": 324, "HSE06": 2527}, "run_times": ["r²SCAN ground state, with core levels and field gradients, in VASP, 2 runs (174 to 175 atoms): 408 to 517 s each on 16 vCPUs (AMD EPYC).", "single points with a core hole in r²SCAN, then LAK, then HSE06, in VASP, 2 runs (175 atoms): 3,133 to 3,652 s each on 16 vCPUs (AMD EPYC).", "LAK ground state, with core levels and field gradients, in VASP (175 atoms): 456 s on 16 vCPUs (AMD EPYC).", "HSE06 ground state, with core levels and field gradients, in VASP (175 atoms): 2,992 s on 16 vCPUs (AMD EPYC)."]}